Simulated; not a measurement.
{"formula": "Y2ScGa2", "space_group": "C2/m", "property": "Bader charges", "method": {"name": "r²SCAN, with Bader's analysis of the density", "program": "our DFT code", "known_error": "In our tests on over 100 crystals, our DFT code's and VASP's mean charges of an element differed by 0.01 e in the median, and by about 0.3 e at most, in perchlorates, where our DFT code's match a calculation with all the electrons."}, "notes": ["Sites are numbered by element in the order of the structure's list, and are given only where an element's atoms differ by 0.05 e or more.", "A Bader charge is not an oxidation state: in a salt it's usually smaller, and in an alloy it also counts how the atoms share the space.", "Our own script averages the atoms' charges, and gives any maximum of the density on a bond between two like atoms of a non-metal or metalloid to those atoms.", "Electrons between the atoms, as in an electride, count as an atom's unless the density has a maximum there."], "caution": "The crystal's structure or ground state is in some doubt; see the notes after the results.", "values": {"mean_charges_e": {"Y": 1.45, "Sc": 1.28, "Ga": -2.09}, "charges_of_unlike_sites_e": {"Ga1": -2.19, "Ga2": -1.99}, "mean_basin_volumes_Å3": {"Y": 19.5, "Sc": 14.1, "Ga": 33.9}}, "structure": {"cell": {"a": 11.952, "b": 4.29, "c": 10.755, "beta": 118.75}, "sites": [["Y", "4i", 0.0181, 0, 0.1847], ["Y", "4i", 0.1851, 0, 0.5999], ["Sc", "4i", 0.2834, 0, 0.1322], ["Ga", "4i", 0.3758, 0, 0.9341], ["Ga", "4i", 0.4809, 0, 0.6097]], "relaxed_in": "r²SCAN", "starting_structure": "a calculated one from the Alexandria database"}, "ground_state": {"method": "r²SCAN", "program": "our DFT code", "energy_above_hull_meV_per_atom": 58, "magnetic_order": "ferromagnetic", "kind_of_order_is_decided_in_this_method": false}, "notes_on_the_results": {"notes": ["The remaining notes are on the crystal's structure and ground state.", "Another structure of this formula, one from OQMD in space group P4/mbm, lies 47 meV per atom below the crystal.", "The magnetic order is undecided, since a rougher run with opposed spins, which are slight within the atomic spheres, ended near or below parallel spins and wasn't followed up. DFT often gives a metal weak moments that the real one lacks, so this one's may not be real."]}, "run_times": {"this_property": ["Our DFT code, r²SCAN single point with Bader charges (10 atoms, 540 k-points, spin-polarised): 76 s on 16 vCPUs (AMD EPYC)."]}}